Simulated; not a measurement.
{"formula": "AgHgSI", "space_group": "P2_12_12_1", "property": "lattice thermal conductivity", "of": {"temperature_K": 600}, "method": {"name": "the phonons' Boltzmann equation with three-phonon, four-phonon and isotope scattering, and wave-like tunnelling between branches, on forces from r²SCAN+rVV10", "program": "The DFT code, phono3py 4.13 and FourPhonon 1.3, with our own scripts for the force constants", "known_error": "In our tests near 300 K, some in PBEsol, crystals that were too anharmonic for this method or had imaginary modes came out at 0.3 to 4 times the measured value."}, "notes": ["The crystal is taken as perfectly ordered, and any mixing of its elements on one kind of site, as in a solid solution, would usually lower the conductivity, and greatly if their masses differ widely.", "Wavevectors q are in the reciprocal axes of the conventional cell.", "The values leave out spin–orbit coupling.", "The remaining notes are on the crystal's structure and ground state.", "r²SCAN+rVV10 puts Cu's and Ag's filled d levels too high, so such a compound's gap is typically 0.6 to 1.1 eV too narrow, and can close."], "caution": "Some of these results are doubtful; see the notes after them.", "values": {"conductivity_W_per_m_K": null}, "structure": {"cell": {"a": 7.089, "b": 7.693, "c": 8.456}, "sites": [["Ag", "4a", 0.1069, 0.1722, 0.3957], ["Hg", "4a", 0.2515, 0.7287, 0.4851], ["S", "4a", 0.0004, 0.3604, 0.1549], ["I", "4a", 0.0097, 0.3837, 0.6486]], "relaxed_in": "r²SCAN+rVV10", "starting_structure": "a calculated one from the Materials Project"}, "ground_state": {"method": "r²SCAN+rVV10", "program": "dft", "energy_above_hull_meV_per_atom": 0, "magnetic_order": "none"}, "notes_on_the_results": {"notes": ["The conductivity isn't settled, since in displacements as large as thermal motion's at 600 K the cubic forces are 33.0% of the harmonic ones, and we trust force constants of the lattice at rest only up to 30%. The fitted force constants give no imaginary phonon.", "Its phonons' widths are on average 27.4% of their frequencies, counting none as over 100%, where we trust this perturbation theory only up to 8%. Without four-phonon scattering, whose calculated rates are unsure once they are so high, the mean width would be 11.2%. The solution itself came to 0.25 W/(m K), as a mean over directions. That and the figures below may be far off, and count as no values. In our tests, crystals that were too anharmonic mostly came out at 0.4 to 0.9 times their measured conductivities, but CuI at 4 times. The force constants were fitted to the forces in 86 randomly displaced supercells, with Born charges found by perturbation theory with r²SCAN.", "By direction, the solution came to 0.34 W/(m K) along a, 0.19 along b and 0.21 along c.", "The heat capacity is 1.42 MJ/(m³ K). In displacements as large as classical thermal motion's, the cubic forces are 33% of the harmonic ones. The strongest bonds set that figure, which says little of a loosely held atom. Over all the modes, most of which carry little heat, the phonons' widths are on average 27.4% of their frequencies, and would be 11.2% without four-phonon scattering. Four-phonon collisions make 49% of the scattering of those that carry the heat.", "Half of the heat is carried by phonons below 17 cm⁻¹, and nine tenths below 78, in a spectrum that reaches 360 and whose widest gap runs from 129 to 206. Half is carried by free paths of over 1.5 nm, in modes that hold 1.2% of the heat capacity. Half is carried by phonons that are faster than 0.84 km/s, and half by those that live longer than 1.6 ps. These medians follow whichever modes still carry the heat, so more scattering can raise them.", "By frequency, in steps of 50 cm⁻¹ from zero, the shares of the heat are 81, 11, 0, 0, 1 and 1%, with 5% above 300. By branch, counted from the lowest at each wavevector, the first 6 carry 19, 27, 10, 4, 3 and 1%, and the other 42 together 36%.", "These are the 8 modes with the largest shares of the heat on this mesh of 441 wavevectors, each with its number of equivalent wavevectors, its frequency, speed and lifetime, and their joint share: branch 2 at q = (1/9, 0, 1/7), ×4, 10 cm⁻¹, 1.3 km/s, 9.9 ps, 2.9%; branch 2 at q = (1/9, 1/7, 1/7), ×8, 12 cm⁻¹, 1.2 km/s, 5.2 ps, 2.5%; branch 2 at q = (0, 0, 1/7), ×2, 5 cm⁻¹, 0.88 km/s, 26 ps, 2.2%; branch 2 at q = (0, 1/7, 0), ×2, 7 cm⁻¹, 0.93 km/s, 18 ps, 1.9%; branch 2 at q = (1/9, 0, 0), ×2, 5 cm⁻¹, 1.0 km/s, 19 ps, 1.9%; branch 1 at q = (1/9, 1/7, 1/7), ×8, 9 cm⁻¹, 0.84 km/s, 7.8 ps, 1.9%; branch 4 at q = (1/9, 1/7, 0), ×4, 19 cm⁻¹, 2.0 km/s, 2.3 ps, 1.9%; branch 3 at q = (1/9, 0, 0), ×2, 15 cm⁻¹, 2.7 km/s, 2.6 ps, 1.8%. The modes nearest Γ also stand for the longer waves that the mesh misses, so their shares, and those of the lowest frequencies, depend on the mesh. The four-phonon rates are sampled at random, so the lifetime and share of a mode that is scattered mostly that way can be far off.", "It would be 34% higher without four-phonon scattering, the same with one isotope of each element, and the same by relaxation times. Tunnelling between modes gives 73% of it, or 0.18 W/(m K), which is left out of the shares of the heat above. Our own correction for the longest sound waves, which phono3py's mesh samples poorly, gives 3% of the conductivity. In grains of 100 nm, whose walls scatter every phonon, it is 0.24 W/(m K), or 96% as much. That includes 0.18 W/(m K) of tunnelling, which was calculated again with the walls' scattering added to the modes' widths. Of the heat in those grains, tunnelling aside, half is carried below 18 cm⁻¹ and nine tenths below 82, and the lowest three branches carry 54%. With tunnelling, the conductivity within such a grain is 0.34 W/(m K) along a, 0.18 along b and 0.21 along c. Tunnelling isn't calculated again for the mean values without four-phonon scattering and with one isotope of each element, but is held at 0.18 W/(m K).", "By the fitted force constants, the lowest optical mode at Γ is 17 cm⁻¹, moving the atoms mostly along c, with 38% of its kinetic energy on Hg, 37% on Ag and 20% on I; and the lowest mode of the waves that double the cell, at q = (0, 1/2, 0), is 12 cm⁻¹, moving the atoms mostly along c, with 36% of its kinetic energy on Ag, 33% on Hg and 26% on I. Under 40 cm⁻¹ the fit can be off by tens of cm⁻¹, and can hide a weak instability. A mode can be low because its atoms are heavy, so these shares needn't show which atom is held most loosely.", "At 600 K its phonons are strongly damped. Heat then also shifts their frequencies, which is left out, and can change the value by a third or more.", "A separate calculation of its harmonic spectrum, by frozen waves, found no imaginary mode at its own wavevectors."]}, "run_times": {"this_property": ["Drawing of randomly displaced supercells: 2 s on 4 vCPUs (AMD EPYC).", "r²SCAN+rVV10 single point, 90 runs: from 7 s (48 atoms, 4 k-points) to 86 s (80 atoms, 9 k-points) on 16 vCPUs, summing to 45 min.", "r²SCAN DFPT permittivity and Born charges with their ground state (16 atoms, 36 k-points, further k-points of its own for the field's response): 2.9 min on 16 vCPUs (Intel Xeon).", "phono3py and FourPhonon, phonon Boltzmann transport with three-phonon scattering and randomly sampled four-phonon processes, after a fit of force constants to given forces (16 atoms, 441 three-phonon q-points): 3.9 min on 16 vCPUs (AMD EPYC).", "Together these used 14 vCPU-hours."]}}